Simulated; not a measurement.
{"formula": "BaLaGa", "space_group": "P4/nmm", "property": "magnetic ground state among collinear orders", "method": {"name": "r²SCAN+rVV10", "program": "dft", "known_error": "On metals with no moment on V to Ni or in an f shell in our tests, it told rightly whether a magnet has a net moment or is an antiferromagnet in 4 of 7, gave moments to 7 of 18 that have no magnetic order, and made weak magnets' moments several times too large. Its competing phases and elements may have used any of our builds. Put on one zero, their energies agreed within 0.13 meV per atom in nine of ten, but about one magnetic run in fifty ended in another state."}, "notes": ["The moments are spins alone, and a site's is that within a sphere whose radius is about 0.4 of its atom's shortest bond.", "r²SCAN+rVV10 can give a metal moments that are too large, or that the real one lacks, and can choose the wrong order."], "caution": "Some of these results are doubtful; see the notes after them.", "values": {"magnetic_order": "antiferromagnetic", "kind_of_order_is_decided_in_this_method": false, "net_moment_μB_per_formula_unit": 0.0, "site_moments_μB": {"La": [0.21, -0.21], "Ga": [0.07, -0.07]}, "list_of_orders": [{"order": "parallel spins", "energy_meV_per_magnetic_atom": 0}, {"order": "the ground state's order (spins opposed in all of the La–La pairs at 11.23 Å)", "energy_meV_per_magnetic_atom": 0.9}, {"order": "no moments", "energy_meV_per_magnetic_atom": 35}]}, "structure": {"origin_choice": 2, "cell": {"a": 4.043, "c": 13.239}, "sites": [["Ba", "2c", 0.25, 0.25, 0.1485], ["La", "2c", 0.25, 0.25, 0.4114], ["Ga", "2c", 0.25, 0.25, 0.6932]], "relaxed_in": "r²SCAN+rVV10", "starting_structure": "a calculated one from the Alexandria database"}, "ground_state": {"method": "r²SCAN+rVV10", "program": "dft", "energy_above_hull_meV_per_atom": 63}, "notes_on_the_results": {"notes": ["By their coarse meshes of k-points, the list's energies can be several meV off.", "The crystal's relaxation began in space group Pmmn with 6 atoms in the primitive cell, and ended within 0.03 Å of the higher symmetry of space group P4/nmm.", "The magnetic order is undecided, since the lowest states are too close to rank with confidence. One of them has a net moment of 0.4 μB per formula unit, and the values are for another. Spins are parallel out to 10.58 Å, and opposed in all of the La–La pairs at 11.26 Å and in none at 11.44 Å. The spins form (001) layers 2.4 to 10.9 Å apart, two up and two down.", "This is the lowest state found from eight collinear starts. The list's distances and energies, per La, are from rougher runs with fewer k-points, on the structure relaxed from parallel spins. With the two compared states relaxed and with the full k-points, this state lies 2.2 meV per La below parallel spins."]}}